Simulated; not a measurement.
{"formula": "Na2SnTeO6", "space_group": "P-31c", "property": "Mössbauer parameters", "of": {"nucleus": "119Sn"}, "method": {"name": "r²SCAN", "program": "dft", "known_error": "In our tests its isomer shifts missed 27 measured ones by 0.12 mm/s on average, and its splittings were typically a quarter off, and too large for tin(II)."}, "notes": ["The parameters are for atoms at rest. Velocities are for the γ ray of 23.87 keV. The splitting has the sign of eQVzz, for the excited level's tabulated quadrupole moment Q of −132 mb (Stone, IAEA, INDC(NDS)-0833, 2021).", "The isomer shift is against CaSnO₃ or SnO₂, from the density at the nucleus by a straight line that is fitted to the measured shifts of 27 sites. How well it ranks similar crystals hasn't been tested.", "Spin–orbit coupling is left out, which can move the gradients at and beside Sn and Te. In our tests it moved some heavy elements' by next to nothing, and Bi's in Bi₂Se₃ by over half.", "The remaining notes are on the crystal's structure and ground state.", "The gap in r²SCAN is typically 20 to 30% too narrow, by our tests."], "structure": {"cell": {"a": 5.331, "c": 10.733}, "sites": [["Na", "4f", "1/3", "2/3", 0.5468], ["Sn", "2c", "1/3", "2/3", 0.25], ["Te", "2a", 0, 0, 0.25], ["O", "12i", 0.0396, 0.3171, 0.1459]], "relaxed_in": "r²SCAN", "starting_structure": "a calculated one from the Materials Cloud three-dimensional crystals database, as copied in the data set Massive Atomic Diversity"}, "values": {"sites": {"Sn": {"isomer_shift_mm_per_s": 0.18, "quadrupole_splitting_mm_per_s": -0.4, "Vzz_1e21_V_per_m2": 4.85, "asymmetry": 0, "Vzz_axis": "along c"}}}, "ground_state": {"method": "r²SCAN", "program": "dft", "energy_above_hull_meV_per_atom": 33, "magnetic_order": "none"}, "notes_on_the_results": {"notes": ["By Löwdin's projections, Sn's valence shell holds 0.83 s and 1.51 p electrons, of which the p orbital along the axis of Vzz holds 0.50 electrons, and the two across it 0.50 each on average. These counts move charge from anions to cations, so they compare only between sites with like neighbours, and to about 0.03 electron. In our tests an imbalance of under 0.2 electron followed the gradient poorly. In a few test crystals an s electron was worth about +3.6 mm/s of shift, and a p electron −0.4.", "The remaining notes are on the crystal's structure and ground state.", "The crystal lies 33 meV per atom above another structure of this formula, one from our own calculations in space group R3."]}, "run_times": {"this_property": ["r²SCAN single point with electric field gradients (20 atoms, 196 k-points): 14 s on 4 vCPUs (AMD EPYC).", "r²SCAN single point (20 atoms, 196 k-points): 18 s on 4 vCPUs (AMD EPYC).", "Together these used 2.1 vCPU-minutes."]}}